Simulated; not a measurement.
{"formula": "AgNi2Se3", "space_group": "P-3m1", "property": "plasma frequency and Fermi velocity", "method": {"name": "r²SCAN", "program": "The DFT code and BoltzTraP2 26.3.1", "known_error": "In our tests on 28 metals, its plasma frequencies missed the measured ones by 13% in the median and were mostly too high, most of all in the magnets Fe and FeSn, at 1.7 and 2.6 times the measured."}, "notes": ["BoltzTraP2 interpolated the bands from 846 irreducible k-points. The sums over the Fermi surface are at 300 K, without spin–orbit coupling. The plasma frequency is Drude's, unscreened. All electrons are taken to have one mean free path λ, which isn't calculated. Correlations that make electrons heavier are left out.", "The remaining notes are on the crystal's structure and ground state.", "r²SCAN puts Cu's and Ag's filled d levels too high, so such a compound's gap is typically 0.6 to 1.1 eV too narrow, and can close."], "caution": "Some of these results are doubtful; see the notes after them.", "values": {"plasma_frequency_eV": 1.07, "rms_fermi_velocity_1e5_m_per_s": 3.02, "resistivity_times_mean_free_path_1e-16_ohm_m2": 147, "lowest_plasma_frequency_eV": 0.66, "highest_plasma_frequency_eV": 1.23, "resistivity_times_mean_free_path_along_best_axis_1e-16_ohm_m2": 116, "resistivity_times_mean_free_path_along_worst_axis_1e-16_ohm_m2": 315}, "structure": {"cell": {"a": 7.013, "c": 5.178}, "sites": [["Ag", "2d", "1/3", "2/3", 0.3479], ["Ni", "1a", 0, 0, 0], ["Ni", "3e", 0.5, 0, 0], ["Se", "6i", 0.1739, 0.8261, 0.7733]], "relaxed_in": "r²SCAN", "starting_structure": "a calculated one from the Alexandria database"}, "ground_state": {"method": "r²SCAN", "program": "dft", "energy_above_hull_meV_per_atom": 27, "magnetic_order": "none"}, "notes_on_the_results": {"notes": ["The plasma frequency is 1.23 eV in the ab plane and 0.66 along c, with a root mean square of 1.07. On their own k-mesh, these sums have 0.089 states per eV and atom at the Fermi level.", "The resistivity times λ is 116 × 10⁻¹⁶ Ω m² in the ab plane and 315 along c, with a harmonic mean of 147.", "In this method it has few carriers, whose number rests on a slight overlap of the bands, so these figures are only rough."]}, "run_times": {"this_property": ["r²SCAN single point with band energies, 7 runs (12 atoms, 243 k-points): from 8 s (bands at 53 k-points) to 35 s (bands at 846 k-points) on 16 vCPUs (AMD EPYC), summing to 2.3 min.", "BoltzTraP2, band interpolation and Boltzmann transport, 4 runs (12 atoms, 5 bands): from 5 s (53 irreducible k-points) to 8 s (846 irreducible k-points) on 4 vCPUs (AMD EPYC), summing to 23 s.", "Together these used 38 vCPU-minutes."]}}